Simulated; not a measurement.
{"formula": "FeRuRh4", "space_group": "Pmmm", "property": "magnetic ground state among collinear orders", "method": {"name": "r²SCAN", "program": "dft", "known_error": "On metals of V to Ni other than oxides and halides in our tests, it told rightly whether a magnet has a net moment or is an antiferromagnet in 82 of 96, made strong magnets' net moments 14% too large on average, and gave moments to 13 of 22 that have no magnetic order. Its competing phases and elements may have used any of our builds. Put on one zero, their energies agreed within 0.13 meV per atom in nine of ten, but about one magnetic run in fifty ended in another state."}, "notes": ["The moments are spins alone, and a site's is that within a sphere whose radius is about 0.4 of its atom's shortest bond.", "A label such as Rh1 counts that element's sites, in the structure's order.", "r²SCAN puts the magnetic metals Cr, Fe and Co too low in energy beside many of their compounds, so one that has been made can seem unstable, most of all where that element is among its competing phases.", "Plain r²SCAN's moments in the antiferromagnetic metals that we tested were about right where the measured ones are large, but 1 to 2 μB too high where those are about 2 μB or less. Plain r²SCAN also gives moments, small or large, to many metals that have no magnetic order."], "caution": "Some of these results are doubtful; see the notes after them.", "values": {"magnetic_order": "antiferromagnetic", "kind_of_order_is_decided_in_this_method": true, "net_moment_μB_per_formula_unit": 0.0, "site_moments_μB": {"Fe": [3.22, -3.22], "Ru": [0.54, -0.54, 0.0], "Rh1": [0.07, -0.07], "Rh2": [0.18, -0.18, 0.0]}, "list_of_orders": [{"order": "the ground state's order (spins opposed in half of the Fe–Fe pairs at 2.68 Å and none at 8.05 Å)", "energy_meV_per_magnetic_atom": -31}, {"order": "spins opposed in none of the Fe–Fe pairs at 2.68 Å and all at 8.05 Å", "energy_meV_per_magnetic_atom": -23}, {"order": "spins opposed in half of the Fe–Fe pairs at 2.68 Å and half at 8.05 Å", "energy_meV_per_magnetic_atom": -14.0}, {"order": "spins opposed in half of the Fe–Fe pairs at 2.68 Å and all at 8.05 Å", "energy_meV_per_magnetic_atom": -9.6}, {"order": "parallel spins", "energy_meV_per_magnetic_atom": 0}, {"order": "spins opposed in all of the Fe–Fe pairs at 2.68 Å and all at 8.05 Å", "energy_meV_per_magnetic_atom": 32}]}, "structure": {"cell": {"a": 2.686, "b": 3.745, "c": 8.059}, "sites": [["Fe", "1a", 0, 0, 0], ["Ru", "1h", 0.5, 0.5, 0.5], ["Rh", "2q", 0, 0, 0.3351], ["Rh", "2t", 0.5, 0.5, 0.1625]], "relaxed_in": "r²SCAN", "starting_structure": "a calculated one from the Alexandria database"}, "ground_state": {"method": "r²SCAN", "program": "dft", "energy_above_hull_meV_per_atom": 78}, "notes_on_the_results": {"notes": ["By their coarse meshes of k-points, the list's energies can be several meV off.", "Spins are opposed in half of the Fe–Fe pairs at 2.69 Å and in none at 3.75 Å. The spins form (100) layers 2.7 Å apart, two up and two down.", "This is the lowest state found from 13 collinear starts. The list's distances and energies, per Fe, are from rougher runs with fewer k-points, on the structure relaxed from parallel spins. With the two compared states relaxed and with the full k-points, this state lies 29 meV per Fe below parallel spins. The list leaves out further states, from +37 up.", "By our own fit to the orders' energies, the couplings compete. So a non-collinear order, which this search leaves out, may be lower."]}}